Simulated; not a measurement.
{"step": "SiHN(C(CH3)(NCH3))(CH3)* → Me-amd* + SiH*", "abbreviations": {"Me-amd": "N,N'-dimethylacetamidinate, C4H9N2"}, "face": "CoSi(100)", "about": "Part of a network of reactions for the thermal atomic layer deposition of CoSi on itself. The slab was cut from the crystal at rev-vdW-DF2's lattice (a = 4.419 Å), and is 7.5 Å thick, with its lowest 50% of atoms held and Co and Si outermost. In rev-vdW-DF2 it had the lowest surface energy, by only 1 to 3%, of 29 endings of 6 low-index faces that aren't polar, each in its smallest cell, at chemical potentials midway between those of the film's equilibria with its two neighbouring solids. In rev-vdW-DF2's tests of this slab with Cl, CO and an adatom, a finer k-mesh than the energies' moved an energy of adsorption by up to 0.008 eV (0.5%), a wider cell (where the site was the same) by 0.005 eV (0.3%), and more held layers by 0.01 eV (0.7%), where the percentages are of those energies' mean size. The clean slab has no moment in rev-vdW-DF2, but r²SCAN+rVV10 has a magnetic state that is 20 meV an atom lower, which isn't used.", "method": "Plane-wave PAW DFT in our DFT code. rev-vdW-DF2 made the structures and vibrations, from starts that learned potentials proposed, and r²SCAN+rVV10, optB88-vdW and RPBE are single points on those structures. optB88-vdW is close kin to rev-vdW-DF2, so their agreement shows little, and RPBE has no dispersion, so it binds large fragments too weakly. A star marks what is adsorbed. Each fragment is alone in its cell on a clean face, where a film that grows is crowded and rough. Energies are electronic, with no zero-point energy unless they say so. The slab is Co48Si48, with its lowest 48 atoms held, in a cell of 1.17 nm² by 25 Å, with a dipole correction. Its k-mesh is 2×2 shifted for structures and 3×3 for energies, which are extrapolated from a Gaussian smearing of 0.2 eV. Each energy had a search for lower electronic states. rev-vdW-DF2's also tested for a magnet, and the other methods have spin only where it found one. Wavenumbers are with the slab held still, so by the reduced mass the stretch of a bond to one of its atoms is too low, by up to about half where that atom is much the lighter. Reactants and products are each at their lowest found, and apart, from runs that aren't among those timed here. Atoms count as bonded within 1.22 times the sum of their covalent radii plus 0.1 Å, and hollows of different stacking aren't told apart.", "search": "The learned potential PET-MAD began 18 scans and 40 guesses with the bonds half made, and refined the lowest, which it also tried at 24 other places. Another learned potential climbed from 32 copies of the lowest tops. DFT tried 1 of the lowest paths, and a lower one may exist. Moves between sites and conformers are taken to be faster than the step. One calculator jumped between all these structures, which is the likely cause of any warning on its trajectory's energy.", "known_errors": ["Against 15 barriers of small molecules on Ru, Rh, Ir and NiAl, derived from measurements (three are those of functionals that match molecular beams, one of them RPBE), the mean absolute error was 0.41 eV (46% of the mean size) in rev-vdW-DF2, 0.50 (55%) in r²SCAN+rVV10, 0.35 (39%) in optB88-vdW and 0.16 (18%) in RPBE. On average rev-vdW-DF2 put the 7 from the gas 0.56 eV (77%) too low, the 5 splittings on the surface 0.29 eV (31%) too low and the 3 recombinations 0.28 eV (22%) too high. In rev-vdW-DF2, 29 differences between them of over 0.2 eV (0.87 on average) were 58% off, and 86% had the right sign. So rev-vdW-DF2 missed our pass mark (0.2 eV and 25%, with differences under 50% off and 85% right in sign). RPBE met it. Trends between faces are barely tested. No measured case had a halogen, a precursor or a large ligand, or was on Mo or a silicide.", "A random 162 steps were searched again on PET-MAD alone, about three times as hard and from another seed. In rev-vdW-DF2 its top was over 0.1 eV lower (about 14% of a typical barrier) in 24, and that much higher in 11. Only 10 of the lower ones were converged saddles that lead to the products, and those were at most 0.5 eV lower.", "As a test of the program alone, VASP made r²SCAN+rVV10 single points on the same structures for 1099 steps of smaller fragments without spin. Its barriers differed from our DFT code's by a mean 0.004 eV (0.6% of their mean size), and by at most 0.03."], "outcome": "The top is a saddle that was converged on DFT's forces, with a negative curvature along its mode. DFT relaxations from its two sides gave the structures before and after it. Those could stop at 0.05 eV/Å, so either may be a shelf and no true minimum.", "top_above_the_reactants_eV": {"rev-vdW-DF2": 0.07, "r²SCAN+rVV10": 0.09, "optB88-vdW": 0.07, "RPBE": 0.04, "range": "0.05 eV, of values near zero (0.02 eV without RPBE)"}, "reaction_energy_eV": {"rev-vdW-DF2": -0.22, "r²SCAN+rVV10": -0.18, "optB88-vdW": -0.23, "RPBE": -0.39, "range": "0.21 eV, 82% of their mean size (0.05 eV without RPBE)", "signs": "agree"}, "rates": {"about": "By transition-state theory, at kT/h over the highest in free energy of the top and the two sides, with no tunnelling, diffusion or count of equivalent paths. Where two fragments meet, a constant is per site, and is to be multiplied by both coverages. The adsorbate's atoms vibrate harmonically on a rigid slab, with imaginary modes and those under 50 cm⁻¹ raised to that, which understates the entropy of what is loosely bound.", "°C": [200, 300, 400], "forward": {"rev-vdW-DF2_zero_point_change_to_the_top_eV": -0.02, "rev-vdW-DF2_prefactor_over_the_top_at_300_°C_per_s": "6.4e+12", "log10_rate_constant_per_s": {"rev-vdW-DF2": [12.3, 12.4, 12.5], "r²SCAN+rVV10": [12.1, 12.2, 12.3], "optB88-vdW": [12.3, 12.4, 12.5], "RPBE": [12.6, 12.6, 12.7], "range": [0.5, 0.4, 0.4], "range_without_RPBE": [0.2, 0.2, 0.2]}}, "backward": {"rev-vdW-DF2_zero_point_change_to_the_top_eV": 0.03, "rev-vdW-DF2_prefactor_over_the_top_at_300_°C_per_s": "7.7e+11", "log10_rate_constant_per_s": {"rev-vdW-DF2": [8.4, 9.0, 9.4], "r²SCAN+rVV10": [8.7, 9.2, 9.6], "optB88-vdW": [8.4, 9.0, 9.4], "RPBE": [6.9, 7.8, 8.4], "range": [1.8, 1.4, 1.2], "range_without_RPBE": [0.3, 0.2, 0.2]}}}, "in_rev-vdW-DF2": {"apart": {"SiHN(C(CH3)(NCH3))(CH3)*": "N to 1 Co; N to 1 Si; Si to 2 Co and 2 Si", "Me-amd*": "N to 1 Co; N to 1 Si", "SiH*": "Si to 2 Co and 2 Si; H to 1 Co"}, "along_the_path": {"before": {"eV_against_the_top_on_the_structures_mesh": -0.07, "parting_N11–Si16_Å": 2.02, "bonded": "N to 1 Co; N to 1 Si; Si to 2 Co and 2 Si"}, "top": {"eV_against_the_top_on_the_structures_mesh": 0.0, "parting_N11–Si16_Å": 2.52, "bonded": "N to 1 Co; N to 1 Si; Si to 2 Co and 2 Si"}, "after": {"eV_against_the_top_on_the_structures_mesh": -0.15, "parting_N11–Si16_Å": 3.62, "bonded": "N to 1 Co; N to 1 Si; Si to 3 Co and 2 Si"}}, "at_the_top": {"bonds_to_the_slab_Å": {"N5–Co(s)": [1.95], "N11–Si(s)": [1.88], "Si16–Co(s)": [2.15, 2.26], "Si16–Si(s)": [2.56, 2.58]}, "own_bonds_Å": {"C1–N5": 1.47, "N5–C6": 1.31, "C6–C7": 1.5, "C6–N11": 1.38, "N11–C12": 1.47, "Si16–H17": 1.5}, "bader_charge_e": -0.28, "bader_charges_e": {"C1": 0.32, "N5": -1.1, "C6": 0.99, "C7": 0.02, "N11": -1.38, "C12": 0.31, "Si16": 1.0}, "work_function_eV": {"clean": 4.79, "with_it": 3.62}, "d_band_centre_of_the_bonded_atoms_when_clean_eV": -1.15, "largest_move_of_a_slab_atom_Å": 0.2, "wavenumbers_cm-1": "50i 64 104 108 128 138 171 194 222 238 258 277 307 363 374 418 468 526 541 574 625 808 956 1004 1023 1077 1091 1109 1129 1153 1318 1357 1381 1402 1411 1421 1432 1437 1451 1461 1538 2064 2905 2920 2945 2972 2989 3012 3014 3023 3078", "structure_Å": "C1 0.00 0.00 2.72; H2 0.08 0.85 2.03; H3 0.70 0.17 3.56; H4 -1.03 -0.01 3.11; N5 0.31 -1.23 1.99; C6 0.58 -2.32 2.68; C7 0.43 -2.41 4.18; H8 -0.11 -3.33 4.45; H9 1.41 -2.44 4.67; H10 -0.13 -1.56 4.57; N11 1.08 -3.42 2.02; C12 1.19 -4.69 2.74; H13 1.74 -5.40 2.10; H14 1.75 -4.58 3.67; H15 0.19 -5.11 2.95; Si16 3.37 -2.69 1.25; H17 3.57 -2.04 2.59; Co(s) 0.26 -1.23 0.05; Si(s) 1.18 -3.40 0.14; Co(s) 2.78 -1.87 -0.77; Si(s) 5.03 -2.79 -0.72; Co(s) 3.53 -4.37 -0.07"}}, "run_times": ["a search for a fragment's poses with the learned potential PET-MAD (113 atoms): 910 s on 16 vCPUs (AMD EPYC).", "a search for a step's saddles with the learned potential PET-MAD (113 atoms): 848 s on 16 vCPUs (AMD EPYC).", "rev-vdW-DF2 search for a saddle and its ends in our DFT code, with the learned potential PET-MAD choosing the steps (113 atoms): 378 s on 16 vCPUs (AMD EPYC).", "rev-vdW-DF2 relaxation of a slab in our DFT code (96 atoms): 26 s on 16 vCPUs (AMD EPYC).", "rev-vdW-DF2 single point on a slab in our DFT code, with a search for lower electronic states, 3 runs (96 to 113 atoms): 18 to 1,810 s each on 16 vCPUs (AMD EPYC, Intel Xeon).", "r²SCAN+rVV10 single point on a slab in our DFT code, with a search for lower electronic states, 2 runs (96 to 113 atoms): 173 to 176 s each on 16 vCPUs (AMD EPYC).", "optB88-vdW single point on a slab in our DFT code, with a search for lower electronic states, 2 runs (96 to 113 atoms): 42 to 56 s each on 16 vCPUs (AMD EPYC).", "RPBE single point on a slab in our DFT code, with a search for lower electronic states, 2 runs (96 to 113 atoms): 36 to 52 s each on 16 vCPUs (AMD EPYC).", "searches for saddles and their ends with a learned potential, and not DFT (113 atoms): 9 s on one shared H100.", "rev-vdW-DF2 force constants of an adsorbate by finite differences in our DFT code, 3 runs (113 atoms): 1,277 to 4,212 s each on 16 vCPUs (Intel Xeon)."]}